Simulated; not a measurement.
{"formula": "Ba2RhPt3As4", "space_group": "P-4m2", "property": "orbital make-up of the electronic states", "method": {"name": "r²SCAN, with Löwdin's projections of the states", "program": "our DFT code", "known_error": "In our tests on 61 crystals, our DFT code and VASP agreed within 0.05 eV on a centre and 1 point on a share nine times in ten, but another choice of orbitals often changes a share by 10 to 60% of itself, and typically moves a centre by 0.1 eV, or by 0.3 for an early metal's d and 0.7 for a metal's p."}, "notes": ["Our DFT code projects the states on free atoms' orbitals, made orthogonal by Löwdin's method, and our own script averages over energy, so counts and shares are approximate.", "A shell's centre is the mean energy of the middle 80% of its filled states, over all its element's atoms, and its marks are the means around their 10% and 90% points. Its count includes its share of the bonds, so a formally empty shell has one too.", "Energies are from the Fermi level, and states are counted down to −12 eV, or −17 for Ba 5p, As 4s and As 4p. A shell may have gaps between its marks, so its centre is a mean and needn't be a level. Weight in a distant band can pull a mark far out, and the centre too.", "Densities of states are of both spins, and are converged to about 5%, except beside narrow peaks and in dips. Those at the Fermi level are averaged over about 0.1 eV, so beside a steep edge they take in its tail.", "The rest of the states lies in shells that aren't named, such as most elements' outer s, or in no orbital, as between the atoms. Most metals' empty p shells aren't projected on, so their neighbours' counts and shares take in part of that weight.", "The empty d shell of Ba is projected on for the shares, and not for the counts.", "The d shell of Ba is wide enough to take in part of the neighbours' states, so its weight at the Fermi level can be too high.", "These states are calculated without spin–orbit coupling, which would split Ba 5p and Pt 5d."], "structure": {"cell": {"a": 4.561, "c": 10.048}, "sites": [["Ba", "2g", 0, 0.5, 0.2545], ["Rh", "1a", 0, 0, 0], ["Pt", "1b", 0.5, 0.5, 0], ["Pt", "2g", 0, 0.5, 0.6112], ["As", "1c", 0.5, 0.5, 0.5], ["As", "1d", 0, 0, 0.5], ["As", "2g", 0, 0.5, 0.8817]], "relaxed_in": "r²SCAN", "starting_structure": "a calculated one from the Alexandria database"}, "values": {"filled_shells": {"Ba 5p": {"electrons_per_atom": 6.0, "centre_eV": -13.24, "lower_mark_eV": -13.8, "upper_mark_eV": -11.3}, "Rh 4d": {"electrons_per_atom": 8.5, "centre_eV": -2.29, "lower_mark_eV": -4.5, "upper_mark_eV": -0.6}, "Pt 5d": {"electrons_per_atom": 9.0, "centre_eV": -3.65, "lower_mark_eV": -5.5, "upper_mark_eV": -1.7}, "As 4s": {"electrons_per_atom": 1.7, "centre_eV": -11.55, "lower_mark_eV": -13.5, "upper_mark_eV": -5.4}, "As 4p": {"electrons_per_atom": 3.7, "centre_eV": -4.01, "lower_mark_eV": -6.6, "upper_mark_eV": -0.8}}, "states_at_the_fermi_level_per_eV_per_atom": 0.56, "mean_states_per_eV_per_atom_in_ranges_from_the_fermi_level": {"−1.5 to 0 eV": 0.54, "−0.3 to 0 eV": 0.57, "0 to 0.3 eV": 0.59, "0 to 1.5 eV": 0.4}, "shares_at_the_fermi_level_percent": {"As 4p": 32, "Pt 5d": 22, "Rh 4d": 20, "Ba 5d": 15, "As 4s": 4, "the rest": 7}, "states_at_the_fermi_level_per_eV_per_atom_of_its_element": {"Ba 5d": 0.42, "Rh 4d": 1.12, "Pt 5d": 0.4, "As 4s": 0.061, "As 4p": 0.45}}, "ground_state": {"method": "r²SCAN", "program": "our DFT code", "energy_above_hull_meV_per_atom": 88, "magnetic_order": "none"}, "notes_on_the_results": {"notes": ["Within 1.5 eV of the Fermi level the density of states, per eV and atom and averaged over about 0.1 eV, is highest (0.67) at the lower end of that range. Within 1.5 eV of the Fermi level it is lowest (0.25) at +0.80 eV."]}, "run_times": {"this_property": ["Our DFT code, r²SCAN single point with density of states, 2 runs (10 atoms, 256 k-points, 1,575-point k-mesh for the density of states): 39 to 40 s each on 16 vCPUs (AMD EPYC).", "Of these, the runs added for the analysis of the shells (methods run: r²SCAN) used 11 vCPU-minutes.", "Of these, the runs added for the analysis of the Fermi level (methods run: r²SCAN) used 10 vCPU-minutes.", "A calculation may also rest on runs that weren't added for it."]}}